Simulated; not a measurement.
{"material": "amorphous Hf₀.₈Ga₀.₂O₁.₉ on GaN", "family": "amorphous insulators on GaN and silicon carbide", "design": {"channel": "GaN", "host": "Hf", "guest": "Ga", "share": 0.2, "nitrogen": 0}, "what": "one periodic stack of amorphous Hf₀.₈Ga₀.₂O₁.₉ and GaN(0001), with two interfaces", "formula": "Ga128Hf32H18N120O85", "method": "Quenched from the melt with the learned potential PET-MAD, and partly relaxed in r²SCAN with the channel's inner planes held. The barriers use this stack's line-up, HSE06 edges for the channel, and dielectric-dependent PBE0 edges for the vibrating glass. The channel is two mirrored halves, whose backs are capped with hydrogen and face each other across a gap.", "check_against_measurements": {"summary": "Barriers for holes were compared with 18 photoemission values from three groups, mostly of simple oxides on GaN. A change of insulator within one group's values was 0.63 eV off, against 1.03 eV for predicting no change, but among the metal oxides alone it was hardly better than predicting no change. Barriers for electrons failed the same check (1.6 eV off, no better than no change), and oxynitrides, the interface's own dipole and the other properties are unchecked.", "properties": {"barrier for holes": {"bar": "missed, with an error in a change of 0.63 eV, where 0.5 was allowed and predicting no change gives 1.03", "least_change_taken_as_resolved": "0.65 eV"}}, "failed": {"barrier for electrons": "an error in a change of 1.63 eV, against a bar of 0.50 and 1.60 for predicting no change"}}, "known_limit": "Against 12 measured cases on GaN and SiC, ten of this method's conduction edges were within about 0.8 eV, as often high as low. MgO's was about 3 eV too low, and that of an oxide of Al and Ti 1.5 eV too high. So a change in the barrier for electrons between insulators was no better than predicting none.", "caveats": ["By our own rule, a cell is partly crystallised if its cations' strongest Bragg peak is over half a perfect crystal's. Glassy ones have 0.15 to 0.4 of it, and some lie between.", "The hybrid's gaps of these glasses can miss those of real films by about 2 eV either way. Silica's is 9.9 eV against a measured 8.9 (Afanas'ev and Stesmans, 2000), and MgO's barriers on GaN are 2.3 eV for holes and 0.1 for electrons, against a measured 1.2 and 2.8 (Supardan and colleagues, 2019)."], "against_photoemission": "This very pair wasn't compared. In the check's HfO₂ on GaN, the barrier for holes is 0.31 eV above the median of 2 series of measurements (whose values span 1.3 eV). This design may miss by another amount.", "quench_ps": 13.8, "partly_crystallised": false, "strongest_bragg_peak_of_the_cations": 0.225, "barriers_ev": {"electrons": 1.416, "holes": 1.148}, "r2scan_gap_at_one_k_point_ev": 2.046, "largest_force_left_ev_angstrom": 0.108, "structure_from_learned_potential": {"lattice_angstrom": [[9.567, 5.524, 0.0], [-9.567, 5.524, 0.0], [0.0, 0.0, 46.956]], "sites_fractional": [["Ga", 0.9977, 0.5043, 0.5956], ["Ga", 0.1619, 0.8363, 0.5971], ["Ga", 0.0001, 0.0044, 0.598], ["Ga", 0.1661, 0.3361, 0.5957], ["Ga", 0.3255, 0.6632, 0.5997], ["Ga", 0.333, 0.1686, 0.5979], ["Ga", 0.4978, 0.5012, 0.5984], ["Ga", 0.6725, 0.8343, 0.5999], ["Ga", 0.4933, 0.9972, 0.5987], ["Ga", 0.6669, 0.3344, 0.5987], ["Ga", 0.8296, 0.6631, 0.5967], ["Ga", 0.8325, 0.1693, 0.5996], ["N", 0.1661, 0.6704, 0.5832], ["N", 0.3313, 0.0025, 0.5836], ["N", 0.1676, 0.1687, 0.5838], ["N", 0.333, 0.5036, 0.584], ["N", 0.4994, 0.8308, 0.5872], ["N", 0.4996, 0.335, 0.5847], ["N", 0.6647, 0.6675, 0.5839], ["N", 0.8323, 0.0029, 0.5849], ["N", 0.6627, 0.1638, 0.5852], ["N", 0.8292, 0.4974, 0.5828], ["N", 0.9941, 0.8345, 0.5842], ["N", 0.9975, 0.3347, 0.5839], ["Ga", 0.1673, 0.6674, 0.5421], ["Ga", 0.3334, 0.0006, 0.5423], ["Ga", 0.1671, 0.1665, 0.5422], ["Ga", 0.334, 0.5013, 0.5424], ["Ga", 0.5002, 0.8327, 0.5437], ["Ga", 0.5003, 0.3337, 0.5428], ["Ga", 0.6663, 0.667, 0.5426], ["Ga", 0.8329, 0.0003, 0.543], ["Ga", 0.6663, 0.1663, 0.5432], ["Ga", 0.8323, 0.4993, 0.5418], ["Ga", 0.9991, 0.8335, 0.5424], ["Ga", 0.999, 0.3329, 0.5423], ["N", 0.0, 0.5, 0.5286], ["N", 0.1667, 0.8333, 0.5286], ["N", 0.0, 0.0, 0.5286], ["N", 0.1667, 0.3333, 0.5286], ["N", 0.3333, 0.6667, 0.5286], ["N", 0.3333, 0.1667, 0.5286], ["N", 0.5, 0.5, 0.5286], ["N", 0.6667, 0.8333, 0.5286], ["N", 0.5, 0.0, 0.5286], ["N", 0.6667, 0.3333, 0.5286], ["N", 0.8333, 0.6667, 0.5286], ["N", 0.8333, 0.1667, 0.5286], ["Ga", 0.0, 0.5, 0.4869], ["Ga", 0.1667, 0.8333, 0.4869], ["Ga", 0.0, 0.0, 0.4869], ["Ga", 0.1667, 0.3333, 0.4869], ["Ga", 0.3333, 0.6667, 0.4869], ["Ga", 0.3333, 0.1667, 0.4869], ["Ga", 0.5, 0.5, 0.4869], ["Ga", 0.6667, 0.8333, 0.4869], ["Ga", 0.5, 0.0, 0.4869], ["Ga", 0.6667, 0.3333, 0.4869], ["Ga", 0.8333, 0.6667, 0.4869], ["Ga", 0.8333, 0.1667, 0.4869], ["N", 0.1667, 0.6667, 0.4733], ["N", 0.3333, 1.0, 0.4733], ["N", 0.1667, 0.1667, 0.4733], ["N", 0.3333, 0.5, 0.4733], ["N", 0.5, 0.8333, 0.4733], ["N", 0.5, 0.3333, 0.4733], ["N", 0.6667, 0.6667, 0.4733], ["N", 0.8333, 1.0, 0.4733], ["N", 0.6667, 0.1667, 0.4733], ["N", 0.8333, 0.5, 0.4733], ["N", 0.0, 0.8333, 0.4733], ["N", 1.0, 0.3333, 0.4733], ["Ga", 0.1667, 0.6667, 0.4316], ["Ga", 0.3333, 1.0, 0.4316], ["Ga", 0.1667, 0.1667, 0.4316], ["Ga", 0.3333, 0.5, 0.4316], ["Ga", 0.5, 0.8333, 0.4316], ["Ga", 0.5, 0.3333, 0.4316], ["Ga", 0.6667, 0.6667, 0.4316], ["Ga", 0.8333, 1.0, 0.4316], ["Ga", 0.6667, 0.1667, 0.4316], ["Ga", 0.8333, 0.5, 0.4316], ["Ga", 0.0, 0.8333, 0.4316], ["Ga", 1.0, 0.3333, 0.4316], ["N", 0.0, 0.5, 0.418], ["N", 0.1667, 0.8333, 0.418], ["N", 0.0, 0.0, 0.418], ["N", 0.1667, 0.3333, 0.418], ["N", 0.3333, 0.6667, 0.418], ["N", 0.3333, 0.1667, 0.418], ["N", 0.5, 0.5, 0.418], ["N", 0.6667, 0.8333, 0.418], ["N", 0.5, 0.0, 0.418], ["N", 0.6667, 0.3333, 0.418], ["N", 0.8333, 0.6667, 0.418], ["N", 0.8333, 0.1667, 0.418], ["Ga", 0.0, 0.5, 0.3763], ["Ga", 0.1667, 0.8333, 0.3763], ["Ga", 0.0, 0.0, 0.3763], ["Ga", 0.1667, 0.3333, 0.3763], ["Ga", 0.3333, 0.6667, 0.3763], ["Ga", 0.3333, 0.1667, 0.3763], ["Ga", 0.5, 0.5, 0.3763], ["Ga", 0.6667, 0.8333, 0.3763], ["Ga", 0.5, 0.0, 0.3763], ["Ga", 0.6667, 0.3333, 0.3763], ["Ga", 0.8333, 0.6667, 0.3763], ["Ga", 0.8333, 0.1667, 0.3763], ["N", 0.1667, 0.6667, 0.3627], ["N", 0.3333, 1.0, 0.3627], ["N", 0.1667, 0.1667, 0.3627], ["N", 0.3333, 0.5, 0.3627], ["N", 0.5, 0.8333, 0.3627], ["N", 0.5, 0.3333, 0.3627], ["N", 0.6667, 0.6667, 0.3627], ["N", 0.8333, 1.0, 0.3627], ["N", 0.6667, 0.1667, 0.3627], ["N", 0.8333, 0.5, 0.3627], ["N", 0.0, 0.8333, 0.3627], ["N", 1.0, 0.3333, 0.3627], ["H", 0.3333, 1.0, 0.3409], ["H", 0.1667, 0.1667, 0.3409], ["H", 0.3333, 0.5, 0.3409], ["H", 0.5, 0.8333, 0.3409], ["H", 0.6667, 0.6667, 0.3409], ["H", 0.6667, 0.1667, 0.3409], ["H", 0.8333, 0.5, 0.3409], ["H", 0.0, 0.8333, 0.3409], ["H", 1.0, 0.3333, 0.3409], ["Ga", 0.9996, 0.4955, 0.0009], ["Ga", 0.1678, 0.8304, 0.0019], ["Ga", 0.0001, 0.0043, 0.0001], ["Ga", 0.1701, 0.3334, 0.9994], ["Ga", 0.3375, 0.6666, 0.0001], ["Ga", 0.3282, 0.1611, 0.0], ["Ga", 0.5025, 0.5001, 0.999], ["Ga", 0.6689, 0.8343, 0.0007], ["Ga", 0.5, 0.9972, 0.9995], ["Ga", 0.6667, 0.332, 0.999], ["Ga", 0.8398, 0.6661, 0.9996], ["Ga", 0.8294, 0.1637, 0.0034], ["N", 0.1674, 0.662, 0.0137], ["N", 0.3341, 0.9979, 0.0139], ["N", 0.1667, 0.1674, 0.0141], ["N", 0.3362, 0.4995, 0.0135], ["N", 0.5013, 0.833, 0.0141], ["N", 0.498, 0.3294, 0.0123], ["N", 0.6717, 0.6673, 0.0129], ["N", 0.8338, 0.9992, 0.015], ["N", 0.6617, 0.1652, 0.0142], ["N", 0.8337, 0.4974, 0.014], ["N", 0.002, 0.8365, 0.0129], ["N", 0.0019, 0.3307, 0.0137], ["Ga", 0.1671, 0.6657, 0.0554], ["Ga", 0.3341, 0.0003, 0.0553], ["Ga", 0.1668, 0.167, 0.0553], ["Ga", 0.334, 0.4999, 0.055], ["Ga", 0.5002, 0.8336, 0.0554], ["Ga", 0.4998, 0.3328, 0.0545], ["Ga", 0.6674, 0.6667, 0.0548], ["Ga", 0.8335, 0.9994, 0.056], ["Ga", 0.665, 0.1666, 0.0555], ["Ga", 0.8331, 0.4994, 0.0553], ["Ga", 0.9999, 0.8339, 0.0551], ["Ga", 0.0012, 0.3334, 0.0554], ["N", 0.0, 0.5, 0.0689], ["N", 0.1667, 0.8333, 0.0689], ["N", 0.0, 0.0, 0.0689], ["N", 0.1667, 0.3333, 0.0689], ["N", 0.3333, 0.6667, 0.0689], ["N", 0.3333, 0.1667, 0.0689], ["N", 0.5, 0.5, 0.0689], ["N", 0.6667, 0.8333, 0.0689], ["N", 0.5, 0.0, 0.0689], ["N", 0.6667, 0.3333, 0.0689], ["N", 0.8333, 0.6667, 0.0689], ["N", 0.8333, 0.1667, 0.0689], ["Ga", 0.0, 0.5, 0.1106], ["Ga", 0.1667, 0.8333, 0.1106], ["Ga", 0.0, 0.0, 0.1106], ["Ga", 0.1667, 0.3333, 0.1106], ["Ga", 0.3333, 0.6667, 0.1106], ["Ga", 0.3333, 0.1667, 0.1106], ["Ga", 0.5, 0.5, 0.1106], ["Ga", 0.6667, 0.8333, 0.1106], ["Ga", 0.5, 0.0, 0.1106], ["Ga", 0.6667, 0.3333, 0.1106], ["Ga", 0.8333, 0.6667, 0.1106], ["Ga", 0.8333, 0.1667, 0.1106], ["N", 0.1667, 0.6667, 0.1243], ["N", 0.3333, 1.0, 0.1243], ["N", 0.1667, 0.1667, 0.1243], ["N", 0.3333, 0.5, 0.1243], ["N", 0.5, 0.8333, 0.1243], ["N", 0.5, 0.3333, 0.1243], ["N", 0.6667, 0.6667, 0.1243], ["N", 0.8333, 1.0, 0.1243], ["N", 0.6667, 0.1667, 0.1243], ["N", 0.8333, 0.5, 0.1243], ["N", 0.0, 0.8333, 0.1243], ["N", 1.0, 0.3333, 0.1243], ["Ga", 0.1667, 0.6667, 0.1659], ["Ga", 0.3333, 1.0, 0.1659], ["Ga", 0.1667, 0.1667, 0.1659], ["Ga", 0.3333, 0.5, 0.1659], ["Ga", 0.5, 0.8333, 0.1659], ["Ga", 0.5, 0.3333, 0.1659], ["Ga", 0.6667, 0.6667, 0.1659], ["Ga", 0.8333, 1.0, 0.1659], ["Ga", 0.6667, 0.1667, 0.1659], ["Ga", 0.8333, 0.5, 0.1659], ["Ga", 0.0, 0.8333, 0.1659], ["Ga", 1.0, 0.3333, 0.1659], ["N", 0.0, 0.5, 0.1796], ["N", 0.1667, 0.8333, 0.1796], ["N", 0.0, 0.0, 0.1796], ["N", 0.1667, 0.3333, 0.1796], ["N", 0.3333, 0.6667, 0.1796], ["N", 0.3333, 0.1667, 0.1796], ["N", 0.5, 0.5, 0.1796], ["N", 0.6667, 0.8333, 0.1796], ["N", 0.5, 0.0, 0.1796], ["N", 0.6667, 0.3333, 0.1796], ["N", 0.8333, 0.6667, 0.1796], ["N", 0.8333, 0.1667, 0.1796], ["Ga", 0.0, 0.5, 0.2212], ["Ga", 0.1667, 0.8333, 0.2212], ["Ga", 0.0, 0.0, 0.2212], ["Ga", 0.1667, 0.3333, 0.2212], ["Ga", 0.3333, 0.6667, 0.2212], ["Ga", 0.3333, 0.1667, 0.2212], ["Ga", 0.5, 0.5, 0.2212], ["Ga", 0.6667, 0.8333, 0.2212], ["Ga", 0.5, 0.0, 0.2212], ["Ga", 0.6667, 0.3333, 0.2212], ["Ga", 0.8333, 0.6667, 0.2212], ["Ga", 0.8333, 0.1667, 0.2212], ["N", 0.1667, 0.6667, 0.2349], ["N", 0.3333, 1.0, 0.2349], ["N", 0.1667, 0.1667, 0.2349], ["N", 0.3333, 0.5, 0.2349], ["N", 0.5, 0.8333, 0.2349], ["N", 0.5, 0.3333, 0.2349], ["N", 0.6667, 0.6667, 0.2349], ["N", 0.8333, 1.0, 0.2349], ["N", 0.6667, 0.1667, 0.2349], ["N", 0.8333, 0.5, 0.2349], ["N", 0.0, 0.8333, 0.2349], ["N", 1.0, 0.3333, 0.2349], ["H", 0.3333, 1.0, 0.2566], ["H", 0.1667, 0.1667, 0.2566], ["H", 0.3333, 0.5, 0.2566], ["H", 0.5, 0.8333, 0.2566], ["H", 0.6667, 0.6667, 0.2566], ["H", 0.6667, 0.1667, 0.2566], ["H", 0.8333, 0.5, 0.2566], ["H", 0.0, 0.8333, 0.2566], ["H", 1.0, 0.3333, 0.2566], ["O", 0.4033, 0.4897, 0.7406], ["O", 0.1958, 0.3406, 0.96], ["O", 0.0772, 0.6935, 0.6835], ["O", 0.8044, 0.6206, 0.6351], ["Hf", 0.147, 0.9816, 0.8776], ["O", 0.1666, 0.5869, 0.9148], ["Hf", 0.3804, 0.3717, 0.778], ["Hf", 0.8239, 0.1804, 0.6789], ["O", 0.5349, 0.4993, 0.8073], ["O", 0.2949, 0.3435, 0.9107], ["O", 0.9514, 0.8538, 0.8574], ["O", 0.6608, 0.3207, 0.6383], ["O", 0.0102, 0.0112, 0.9038], ["O", 0.9507, 0.2155, 0.9196], ["Hf", 0.4797, 0.9967, 0.7164], ["O", 0.3302, 0.5359, 0.7997], ["Hf", 0.1134, 0.4607, 0.6596], ["Hf", 0.1691, 0.3586, 0.7209], ["O", 0.3118, 0.331, 0.6942], ["O", 0.3041, 0.7857, 0.7906], ["O", 0.0211, 0.0418, 0.637], ["O", 0.2861, 0.0943, 0.9101], ["O", 0.2565, 0.1725, 0.861], ["Hf", 0.0276, 0.6507, 0.9355], ["Hf", 0.166, 0.1676, 0.9335], ["O", 0.7964, 0.5451, 0.8438], ["O", 0.5809, 0.3929, 0.9036], ["Hf", 0.521, 0.8308, 0.9335], ["Ga", 0.9706, 0.8596, 0.7766], ["Hf", 0.886, 0.1911, 0.8761], ["O", 0.4272, 0.8185, 0.6923], ["O", 0.5927, 0.8094, 0.8058], ["O", 0.9175, 0.4012, 0.6828], ["Hf", 0.0759, 0.8689, 0.7012], ["O", 0.2066, 0.5457, 0.7461], ["O", 0.8684, 0.6502, 0.9607], ["Hf", 0.7828, 0.8706, 0.8214], ["O", 0.7459, 0.2393, 0.8993], ["O", 0.2398, 0.5367, 0.6939], ["Ga", 0.8833, 0.9375, 0.6632], ["Hf", 0.4652, 0.6215, 0.8339], ["O", 0.7991, 0.1572, 0.9646], ["O", 0.1123, 0.8887, 0.8021], ["O", 0.5373, 0.3632, 0.7514], ["O", 0.1692, 0.8084, 0.9625], ["O", 0.3745, 0.0283, 0.751], ["O", 0.691, 0.3474, 0.9594], ["O", 0.058, 0.2741, 0.6832], ["Ga", 0.4999, 0.8715, 0.7826], ["O", 0.4936, 0.8407, 0.7443], ["O", 0.681, 0.8707, 0.9622], ["O", 0.8864, 0.7826, 0.6801], ["O", 0.3381, 0.1815, 0.6389], ["Hf", 0.0323, 0.2014, 0.7766], ["O", 0.3665, 0.6693, 0.961], ["Ga", 0.4194, 0.3264, 0.8806], ["O", 0.6466, 0.1403, 0.7403], ["Hf", 0.1892, 0.2018, 0.6618], ["Hf", 0.5062, 0.1744, 0.6592], ["O", 0.1321, 0.8216, 0.909], ["O", 0.5032, 0.5184, 0.6372], ["O", 0.9933, 0.0429, 0.9612], ["Hf", 0.1838, 0.5744, 0.7857], ["O", 0.8171, 0.0075, 0.6894], ["O", 0.5586, 0.316, 0.8541], ["O", 0.4033, 0.199, 0.7937], ["Hf", 0.3146, 0.987, 0.7906], ["O", 0.0155, 0.3557, 0.7967], ["O", 0.0163, 0.5845, 0.8053], ["O", 0.2074, 0.8691, 0.853], ["O", 0.5481, 0.6265, 0.6971], ["O", 0.2797, 0.6489, 0.6393], ["O", 0.4856, 0.2329, 0.6978], ["O", 0.2949, 0.952, 0.6928], ["O", 0.8333, 0.3118, 0.8496], ["O", 0.5311, 0.5105, 0.9605], ["O", 0.0729, 0.2994, 0.8628], ["O", 0.4497, 0.9848, 0.6382], ["O", 0.7207, 0.9483, 0.9108], ["Hf", 0.4111, 0.6654, 0.7175], ["O", 0.9838, 0.2528, 0.7406], ["Hf", 0.2319, 0.7258, 0.8782], ["O", 0.0207, 0.8466, 0.7416], ["O", 0.2027, 0.2446, 0.7534], ["Hf", 0.3106, 0.9623, 0.9364], ["Ga", 0.839, 0.0353, 0.9431], ["O", 0.1741, 0.3485, 0.6353], ["Hf", 0.6807, 0.5232, 0.9365], ["O", 0.9145, 0.9959, 0.7876], ["Ga", 0.2097, 0.2956, 0.8433], ["Hf", 0.5784, 0.2163, 0.7682], ["Hf", 0.9971, 0.7164, 0.8334], ["Hf", 0.6587, 0.643, 0.6604], ["O", 0.7179, 0.827, 0.6392], ["O", 0.0363, 0.6132, 0.865], ["O", 0.1576, 0.8436, 0.6354], ["O", 0.3469, 0.6854, 0.8525], ["Hf", 0.5092, 0.4151, 0.7107], ["O", 0.6161, 0.1048, 0.6838], ["O", 0.0996, 0.0483, 0.6897], ["O", 0.9972, 0.4807, 0.9607], ["O", 0.8284, 0.0146, 0.8535], ["O", 0.3925, 0.8767, 0.9089], ["O", 0.4607, 0.6574, 0.9121], ["Hf", 0.8857, 0.555, 0.6667], ["Ga", 0.8904, 0.3954, 0.8141], ["Hf", 0.8366, 0.314, 0.9376], ["O", 0.6622, 0.7353, 0.8539], ["O", 0.9925, 0.5137, 0.6348], ["Hf", 0.8034, 0.8478, 0.887], ["O", 0.2796, 0.1138, 0.9617], ["O", 0.7199, 0.3537, 0.7976], ["Hf", 0.2896, 0.5109, 0.9301], ["O", 0.6964, 0.5065, 0.687], ["O", 0.5236, 0.0397, 0.7966], ["O", 0.7594, 0.6963, 0.9123], ["O", 0.1992, 0.2614, 0.8057], ["O", 0.8399, 0.1775, 0.6384], ["Ga", 0.636, 0.4284, 0.8218], ["O", 0.8449, 0.7417, 0.8044], ["Hf", 0.7433, 0.3999, 0.8762], ["O", 0.4748, 0.9741, 0.9598], ["O", 0.3826, 0.4445, 0.8568], ["O", 0.8537, 0.4982, 0.9149], ["Hf", 0.2843, 0.8173, 0.6598]]}, "structure_after_r2scan": {"lattice_angstrom": [[9.567, 5.524, 0.0], [-9.567, 5.524, 0.0], [0.0, 0.0, 46.956]], "sites_fractional": [["Ga", 0.9981, 0.5036, 0.5955], ["Ga", 0.1626, 0.8357, 0.597], ["Ga", 0.0001, 0.0038, 0.5976], ["Ga", 0.1662, 0.3354, 0.5957], ["Ga", 0.3258, 0.6628, 0.5994], ["Ga", 0.3334, 0.1684, 0.5978], ["Ga", 0.4988, 0.5013, 0.5978], ["Ga", 0.674, 0.8339, 0.5998], ["Ga", 0.4938, 0.9967, 0.5984], ["Ga", 0.667, 0.3339, 0.5983], ["Ga", 0.8298, 0.6623, 0.5965], ["Ga", 0.8327, 0.1687, 0.5995], ["N", 0.1665, 0.67, 0.5831], ["N", 0.3318, 0.0023, 0.5835], ["N", 0.1681, 0.1687, 0.5837], ["N", 0.333, 0.503, 0.5839], ["N", 0.5003, 0.8302, 0.5871], ["N", 0.5, 0.3347, 0.5844], ["N", 0.6657, 0.6674, 0.5836], ["N", 0.8327, 0.0028, 0.5846], ["N", 0.6632, 0.1633, 0.585], ["N", 0.8299, 0.4969, 0.5826], ["N", 0.9946, 0.834, 0.5841], ["N", 0.998, 0.3342, 0.5838], ["Ga", 0.1673, 0.6674, 0.5421], ["Ga", 0.3334, 0.0006, 0.5423], ["Ga", 0.1672, 0.1667, 0.5422], ["Ga", 0.3339, 0.5012, 0.5424], ["Ga", 0.5003, 0.8326, 0.5437], ["Ga", 0.5002, 0.3337, 0.5428], ["Ga", 0.6665, 0.6671, 0.5425], ["Ga", 0.8329, 0.0004, 0.543], ["Ga", 0.6664, 0.1662, 0.5431], ["Ga", 0.8324, 0.4993, 0.5417], ["Ga", 0.9991, 0.8334, 0.5425], ["Ga", 0.9991, 0.3329, 0.5423], ["N", 0.0, 0.5, 0.5286], ["N", 0.1667, 0.8333, 0.5286], ["N", 0.0, 0.0, 0.5286], ["N", 0.1667, 0.3333, 0.5286], ["N", 0.3333, 0.6667, 0.5286], ["N", 0.3333, 0.1667, 0.5286], ["N", 0.5, 0.5, 0.5286], ["N", 0.6667, 0.8333, 0.5286], ["N", 0.5, 0.0, 0.5286], ["N", 0.6667, 0.3333, 0.5286], ["N", 0.8333, 0.6667, 0.5286], ["N", 0.8333, 0.1667, 0.5286], ["Ga", 0.0, 0.5, 0.4869], ["Ga", 0.1667, 0.8333, 0.4869], ["Ga", 0.0, 0.0, 0.4869], ["Ga", 0.1667, 0.3333, 0.4869], ["Ga", 0.3333, 0.6667, 0.4869], ["Ga", 0.3333, 0.1667, 0.4869], ["Ga", 0.5, 0.5, 0.4869], ["Ga", 0.6667, 0.8333, 0.4869], ["Ga", 0.5, 0.0, 0.4869], ["Ga", 0.6667, 0.3333, 0.4869], ["Ga", 0.8333, 0.6667, 0.4869], ["Ga", 0.8333, 0.1667, 0.4869], ["N", 0.1667, 0.6667, 0.4733], ["N", 0.3333, 1.0, 0.4733], ["N", 0.1667, 0.1667, 0.4733], ["N", 0.3333, 0.5, 0.4733], ["N", 0.5, 0.8333, 0.4733], ["N", 0.5, 0.3333, 0.4733], ["N", 0.6667, 0.6667, 0.4733], ["N", 0.8333, 1.0, 0.4733], ["N", 0.6667, 0.1667, 0.4733], ["N", 0.8333, 0.5, 0.4733], ["N", 0.0, 0.8333, 0.4733], ["N", 1.0, 0.3333, 0.4733], ["Ga", 0.1667, 0.6667, 0.4316], ["Ga", 0.3333, 1.0, 0.4316], ["Ga", 0.1667, 0.1667, 0.4316], ["Ga", 0.3333, 0.5, 0.4316], ["Ga", 0.5, 0.8333, 0.4316], ["Ga", 0.5, 0.3333, 0.4316], ["Ga", 0.6667, 0.6667, 0.4316], ["Ga", 0.8333, 1.0, 0.4316], ["Ga", 0.6667, 0.1667, 0.4316], ["Ga", 0.8333, 0.5, 0.4316], ["Ga", 0.0, 0.8333, 0.4316], ["Ga", 1.0, 0.3333, 0.4316], ["N", 0.0, 0.5, 0.418], ["N", 0.1667, 0.8333, 0.418], ["N", 0.0, 0.0, 0.418], ["N", 0.1667, 0.3333, 0.418], ["N", 0.3333, 0.6667, 0.418], ["N", 0.3333, 0.1667, 0.418], ["N", 0.5, 0.5, 0.418], ["N", 0.6667, 0.8333, 0.418], ["N", 0.5, 0.0, 0.418], ["N", 0.6667, 0.3333, 0.418], ["N", 0.8333, 0.6667, 0.418], ["N", 0.8333, 0.1667, 0.418], ["Ga", 0.0, 0.5, 0.3763], ["Ga", 0.1667, 0.8333, 0.3763], ["Ga", 0.0, 0.0, 0.3763], ["Ga", 0.1667, 0.3333, 0.3763], ["Ga", 0.3333, 0.6667, 0.3763], ["Ga", 0.3333, 0.1667, 0.3763], ["Ga", 0.5, 0.5, 0.3763], ["Ga", 0.6667, 0.8333, 0.3763], ["Ga", 0.5, 0.0, 0.3763], ["Ga", 0.6667, 0.3333, 0.3763], ["Ga", 0.8333, 0.6667, 0.3763], ["Ga", 0.8333, 0.1667, 0.3763], ["N", 0.1667, 0.6667, 0.3627], ["N", 0.3333, 1.0, 0.3627], ["N", 0.1667, 0.1667, 0.3627], ["N", 0.3333, 0.5, 0.3627], ["N", 0.5, 0.8333, 0.3627], ["N", 0.5, 0.3333, 0.3627], ["N", 0.6667, 0.6667, 0.3627], ["N", 0.8333, 1.0, 0.3627], ["N", 0.6667, 0.1667, 0.3627], ["N", 0.8333, 0.5, 0.3627], ["N", 0.0, 0.8333, 0.3627], ["N", 1.0, 0.3333, 0.3627], ["H", 0.3333, 1.0, 0.3409], ["H", 0.1667, 0.1667, 0.3409], ["H", 0.3333, 0.5, 0.3409], ["H", 0.5, 0.8333, 0.3409], ["H", 0.6667, 0.6667, 0.3409], ["H", 0.6667, 0.1667, 0.3409], ["H", 0.8333, 0.5, 0.3409], ["H", 0.0, 0.8333, 0.3409], ["H", 1.0, 0.3333, 0.3409], ["Ga", 0.0009, 0.4966, 0.0004], ["Ga", 0.1687, 0.8312, 0.0015], ["Ga", 0.0011, 0.0054, 0.9998], ["Ga", 0.1713, 0.3343, 0.9991], ["Ga", 0.3389, 0.6676, 0.9998], ["Ga", 0.3291, 0.1617, 0.9997], ["Ga", 0.5035, 0.501, 0.9985], ["Ga", 0.67, 0.8352, 0.0004], ["Ga", 0.5008, 0.9981, 0.9993], ["Ga", 0.6682, 0.3332, 0.9987], ["Ga", 0.8409, 0.667, 0.9992], ["Ga", 0.8302, 0.1646, 0.003], ["N", 0.1687, 0.6632, 0.0134], ["N", 0.3348, 0.9984, 0.0137], ["N", 0.1677, 0.1682, 0.0139], ["N", 0.3375, 0.5005, 0.0132], ["N", 0.5025, 0.834, 0.0139], ["N", 0.4993, 0.3306, 0.012], ["N", 0.6727, 0.6679, 0.0126], ["N", 0.8349, 0.0003, 0.0147], ["N", 0.6628, 0.1663, 0.0139], ["N", 0.8352, 0.4985, 0.0138], ["N", 0.0031, 0.8374, 0.0127], ["N", 0.0028, 0.3316, 0.0134], ["Ga", 0.1672, 0.6658, 0.0553], ["Ga", 0.3342, 0.0003, 0.0552], ["Ga", 0.1668, 0.1671, 0.0552], ["Ga", 0.3341, 0.5, 0.0549], ["Ga", 0.5003, 0.8337, 0.0552], ["Ga", 0.5, 0.333, 0.0544], ["Ga", 0.6675, 0.6667, 0.0546], ["Ga", 0.8336, 0.9995, 0.0558], ["Ga", 0.665, 0.1667, 0.0554], ["Ga", 0.8332, 0.4996, 0.0552], ["Ga", 0.9999, 0.834, 0.0549], ["Ga", 0.0013, 0.3335, 0.0553], ["N", 0.0, 0.5, 0.0689], ["N", 0.1667, 0.8333, 0.0689], ["N", 0.0, 0.0, 0.0689], ["N", 0.1667, 0.3333, 0.0689], ["N", 0.3333, 0.6667, 0.0689], ["N", 0.3333, 0.1667, 0.0689], ["N", 0.5, 0.5, 0.0689], ["N", 0.6667, 0.8333, 0.0689], ["N", 0.5, 0.0, 0.0689], ["N", 0.6667, 0.3333, 0.0689], ["N", 0.8333, 0.6667, 0.0689], ["N", 0.8333, 0.1667, 0.0689], ["Ga", 0.0, 0.5, 0.1106], ["Ga", 0.1667, 0.8333, 0.1106], ["Ga", 0.0, 0.0, 0.1106], ["Ga", 0.1667, 0.3333, 0.1106], ["Ga", 0.3333, 0.6667, 0.1106], ["Ga", 0.3333, 0.1667, 0.1106], ["Ga", 0.5, 0.5, 0.1106], ["Ga", 0.6667, 0.8333, 0.1106], ["Ga", 0.5, 0.0, 0.1106], ["Ga", 0.6667, 0.3333, 0.1106], ["Ga", 0.8333, 0.6667, 0.1106], ["Ga", 0.8333, 0.1667, 0.1106], ["N", 0.1667, 0.6667, 0.1243], ["N", 0.3333, 1.0, 0.1243], ["N", 0.1667, 0.1667, 0.1243], ["N", 0.3333, 0.5, 0.1243], ["N", 0.5, 0.8333, 0.1243], ["N", 0.5, 0.3333, 0.1243], ["N", 0.6667, 0.6667, 0.1243], ["N", 0.8333, 1.0, 0.1243], ["N", 0.6667, 0.1667, 0.1243], ["N", 0.8333, 0.5, 0.1243], ["N", 0.0, 0.8333, 0.1243], ["N", 1.0, 0.3333, 0.1243], ["Ga", 0.1667, 0.6667, 0.1659], ["Ga", 0.3333, 1.0, 0.1659], ["Ga", 0.1667, 0.1667, 0.1659], ["Ga", 0.3333, 0.5, 0.1659], ["Ga", 0.5, 0.8333, 0.1659], ["Ga", 0.5, 0.3333, 0.1659], ["Ga", 0.6667, 0.6667, 0.1659], ["Ga", 0.8333, 1.0, 0.1659], ["Ga", 0.6667, 0.1667, 0.1659], ["Ga", 0.8333, 0.5, 0.1659], ["Ga", 0.0, 0.8333, 0.1659], ["Ga", 1.0, 0.3333, 0.1659], ["N", 0.0, 0.5, 0.1796], ["N", 0.1667, 0.8333, 0.1796], ["N", 0.0, 0.0, 0.1796], ["N", 0.1667, 0.3333, 0.1796], ["N", 0.3333, 0.6667, 0.1796], ["N", 0.3333, 0.1667, 0.1796], ["N", 0.5, 0.5, 0.1796], ["N", 0.6667, 0.8333, 0.1796], ["N", 0.5, 0.0, 0.1796], ["N", 0.6667, 0.3333, 0.1796], ["N", 0.8333, 0.6667, 0.1796], ["N", 0.8333, 0.1667, 0.1796], ["Ga", 0.0, 0.5, 0.2212], ["Ga", 0.1667, 0.8333, 0.2212], ["Ga", 0.0, 0.0, 0.2212], ["Ga", 0.1667, 0.3333, 0.2212], ["Ga", 0.3333, 0.6667, 0.2212], ["Ga", 0.3333, 0.1667, 0.2212], ["Ga", 0.5, 0.5, 0.2212], ["Ga", 0.6667, 0.8333, 0.2212], ["Ga", 0.5, 0.0, 0.2212], ["Ga", 0.6667, 0.3333, 0.2212], ["Ga", 0.8333, 0.6667, 0.2212], ["Ga", 0.8333, 0.1667, 0.2212], ["N", 0.1667, 0.6667, 0.2349], ["N", 0.3333, 1.0, 0.2349], ["N", 0.1667, 0.1667, 0.2349], ["N", 0.3333, 0.5, 0.2349], ["N", 0.5, 0.8333, 0.2349], ["N", 0.5, 0.3333, 0.2349], ["N", 0.6667, 0.6667, 0.2349], ["N", 0.8333, 1.0, 0.2349], ["N", 0.6667, 0.1667, 0.2349], ["N", 0.8333, 0.5, 0.2349], ["N", 0.0, 0.8333, 0.2349], ["N", 1.0, 0.3333, 0.2349], ["H", 0.3333, 1.0, 0.2566], ["H", 0.1667, 0.1667, 0.2566], ["H", 0.3333, 0.5, 0.2566], ["H", 0.5, 0.8333, 0.2566], ["H", 0.6667, 0.6667, 0.2566], ["H", 0.6667, 0.1667, 0.2566], ["H", 0.8333, 0.5, 0.2566], ["H", 0.0, 0.8333, 0.2566], ["H", 1.0, 0.3333, 0.2566], ["O", 0.404, 0.4878, 0.7401], ["O", 0.1979, 0.3419, 0.9598], ["O", 0.0807, 0.6903, 0.683], ["O", 0.804, 0.6165, 0.6346], ["Hf", 0.1497, 0.982, 0.8775], ["O", 0.1694, 0.5895, 0.9142], ["Hf", 0.3854, 0.3731, 0.7779], ["Hf", 0.8234, 0.1771, 0.6789], ["O", 0.542, 0.5019, 0.8067], ["O", 0.2949, 0.3449, 0.9099], ["O", 0.9552, 0.8558, 0.8569], ["O", 0.659, 0.3171, 0.6376], ["O", 0.0125, 0.0128, 0.9032], ["O", 0.9554, 0.2172, 0.9194], ["Hf", 0.48, 0.9955, 0.7165], ["O", 0.3369, 0.5382, 0.799], ["Hf", 0.1134, 0.4591, 0.66], ["Hf", 0.1715, 0.3578, 0.721], ["O", 0.3106, 0.3258, 0.6942], ["O", 0.3114, 0.7875, 0.7908], ["O", 0.0222, 0.0418, 0.6364], ["O", 0.2885, 0.0963, 0.9098], ["O", 0.2602, 0.173, 0.8606], ["Hf", 0.0304, 0.6529, 0.9349], ["Hf", 0.1675, 0.1697, 0.9331], ["O", 0.8029, 0.5448, 0.8435], ["O", 0.5833, 0.394, 0.9034], ["Hf", 0.5218, 0.8314, 0.9333], ["Ga", 0.9736, 0.8585, 0.7765], ["Hf", 0.8897, 0.1915, 0.8758], ["O", 0.4279, 0.817, 0.6922], ["O", 0.5995, 0.8092, 0.8051], ["O", 0.917, 0.3983, 0.6824], ["Hf", 0.0776, 0.8642, 0.7013], ["O", 0.2101, 0.5483, 0.7461], ["O", 0.8697, 0.6511, 0.9603], ["Hf", 0.7891, 0.872, 0.8213], ["O", 0.7496, 0.2406, 0.8991], ["O", 0.243, 0.5349, 0.6937], ["Ga", 0.8903, 0.9362, 0.6637], ["Hf", 0.4709, 0.6233, 0.8335], ["O", 0.8011, 0.1581, 0.9641], ["O", 0.1172, 0.8878, 0.8013], ["O", 0.5394, 0.3625, 0.751], ["O", 0.1706, 0.8096, 0.962], ["O", 0.3732, 0.0231, 0.7513], ["O", 0.694, 0.3492, 0.959], ["O", 0.0586, 0.2724, 0.6833], ["Ga", 0.5061, 0.8728, 0.7824], ["O", 0.4977, 0.8413, 0.7441], ["O", 0.6826, 0.8701, 0.9617], ["O", 0.889, 0.7762, 0.6796], ["O", 0.3385, 0.1812, 0.6386], ["Hf", 0.0368, 0.2022, 0.777], ["O", 0.3681, 0.6709, 0.9606], ["Ga", 0.4226, 0.3263, 0.8802], ["O", 0.647, 0.1441, 0.7393], ["Hf", 0.1889, 0.2001, 0.6616], ["Hf", 0.5066, 0.1721, 0.6589], ["O", 0.1359, 0.8238, 0.9084], ["O", 0.5058, 0.5193, 0.6365], ["O", 0.9949, 0.043, 0.9608], ["Hf", 0.1895, 0.5766, 0.7857], ["O", 0.8181, 0.0043, 0.6889], ["O", 0.5627, 0.317, 0.8537], ["O", 0.4098, 0.2006, 0.7935], ["Hf", 0.3216, 0.988, 0.7913], ["O", 0.0219, 0.3598, 0.7963], ["O", 0.0212, 0.5883, 0.8046], ["O", 0.2134, 0.8727, 0.8525], ["O", 0.5464, 0.6225, 0.6964], ["O", 0.2786, 0.6471, 0.6389], ["O", 0.485, 0.2308, 0.6973], ["O", 0.2954, 0.9504, 0.6925], ["O", 0.8371, 0.3119, 0.8492], ["O", 0.5312, 0.5116, 0.9599], ["O", 0.0752, 0.3003, 0.8619], ["O", 0.4493, 0.9831, 0.6376], ["O", 0.7231, 0.949, 0.9104], ["Hf", 0.4133, 0.6646, 0.7174], ["O", 0.9871, 0.2513, 0.7408], ["Hf", 0.2384, 0.7287, 0.8776], ["O", 0.0181, 0.8403, 0.7413], ["O", 0.2063, 0.2455, 0.7535], ["Hf", 0.3127, 0.9642, 0.9362], ["Ga", 0.84, 0.0349, 0.943], ["O", 0.1737, 0.3471, 0.6351], ["Hf", 0.6823, 0.5234, 0.9364], ["O", 0.9189, 0.9966, 0.7874], ["Ga", 0.2146, 0.2978, 0.8433], ["Hf", 0.5841, 0.2195, 0.7684], ["Hf", 0.0028, 0.719, 0.8331], ["Hf", 0.6595, 0.642, 0.6601], ["O", 0.7231, 0.8256, 0.6386], ["O", 0.0451, 0.6151, 0.8639], ["O", 0.1586, 0.8412, 0.6352], ["O", 0.3514, 0.6878, 0.8514], ["Hf", 0.5096, 0.4126, 0.7104], ["O", 0.6153, 0.1007, 0.6832], ["O", 0.0957, 0.0397, 0.6883], ["O", 0.0012, 0.4831, 0.9602], ["O", 0.8333, 0.0167, 0.8532], ["O", 0.3966, 0.8802, 0.9085], ["O", 0.4609, 0.659, 0.9114], ["Hf", 0.8857, 0.5531, 0.6664], ["Ga", 0.8977, 0.4, 0.8143], ["Hf", 0.8404, 0.3156, 0.9373], ["O", 0.6671, 0.7367, 0.8536], ["O", 0.9921, 0.5106, 0.6346], ["Hf", 0.8062, 0.8481, 0.8867], ["O", 0.2823, 0.1156, 0.9615], ["O", 0.7277, 0.3579, 0.7972], ["Hf", 0.2913, 0.5121, 0.9298], ["O", 0.6944, 0.5019, 0.686], ["O", 0.533, 0.0424, 0.7959], ["O", 0.7618, 0.6943, 0.9114], ["O", 0.2044, 0.2632, 0.8057], ["O", 0.8406, 0.1777, 0.6383], ["Ga", 0.642, 0.4308, 0.8216], ["O", 0.8493, 0.7413, 0.8043], ["Hf", 0.7461, 0.3994, 0.8761], ["O", 0.4766, 0.9758, 0.9596], ["O", 0.388, 0.4459, 0.8563], ["O", 0.8572, 0.4999, 0.9143], ["Hf", 0.2855, 0.8155, 0.6599]]}, "definitions": "The barrier for holes is the channel's valence edge less the insulator's, and that for electrons is the insulator's conduction edge less the channel's. By our own rule, the glass's valence edge passes over one filled level for every 20 anions, which in oxides usually puts it 0.2 to 0.7 eV under the highest, and with nitrogen can put it further. Its conduction edge passes over up to as many empty levels that are spread over fewer than ten atoms.", "run_times": ["r²SCAN and HSE06 on the channel's crystal (4 atoms): 11 s on 16 vCPUs (Intel Xeon).", "melt, quench and vibrations of the glass with PET-MAD, 6 runs (116 atoms): 2,748 to 3,529 s each on 4 vCPUs (AMD EPYC).", "r²SCAN relaxation of the glass in the DFT code, 6 runs (116 atoms): 183 to 1,103 s each on 16 vCPUs (AMD EPYC).", "levels of the glass in the DFT code, once with HSE06 and twice with dielectric-dependent PBE0, 6 runs (116 atoms): 951 to 1,694 s each on 16 vCPUs (AMD EPYC).", "melt and quench of the insulator on the channel with PET-MAD, 10 runs (293 atoms): 785 to 4,242 s each on 16 vCPUs (AMD EPYC, Intel Xeon).", "r²SCAN relaxation of the stack in the DFT code, 10 runs (383 atoms): 478 to 972 s each on 16 vCPUs (AMD EPYC)."]}